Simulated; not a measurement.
{"formula": "Mn2Co4Zn3", "space_group": "P-3m1", "property": "plasma frequency and Fermi velocity", "method": {"name": "r²SCAN", "program": "The DFT code and BoltzTraP2 26.3.1", "known_error": "In our tests on 28 metals, its plasma frequencies missed the measured ones by 13% in the median and were mostly too high, most of all in the magnets Fe and FeSn, at 1.7 and 2.6 times the measured."}, "notes": ["BoltzTraP2 interpolated the bands from 4712 irreducible k-points. The sums over the Fermi surface are at 300 K, without spin–orbit coupling. The plasma frequency is Drude's, unscreened. All electrons are taken to have one mean free path λ, which isn't calculated. Correlations that make electrons heavier are left out.", "These are the figures of the magnetic order that is given, and can change much with that order.", "The remaining notes are on the crystal's structure and ground state.", "r²SCAN puts the magnetic metals Cr, Fe and Co too low in energy beside many of their compounds, so one that has been made can seem unstable, most of all where that element is among its competing phases.", "r²SCAN can give a metal moments that are too large, or that the real one lacks, and can choose the wrong order."], "structure": {"cell": {"a": 4.08, "c": 7.5}, "sites": [["Mn", "2d", "1/3", "2/3", 0.2135], ["Co", "2c", 0, 0, 0.3382], ["Co", "2d", "1/3", "2/3", 0.888], ["Zn", "1a", 0, 0, 0], ["Zn", "2d", "1/3", "2/3", 0.5631]], "relaxed_in": "r²SCAN", "starting_structure": "a calculated one from the Alexandria database"}, "values": {"plasma_frequency_eV": 5.36, "rms_fermi_velocity_1e5_m_per_s": 3.96, "resistivity_times_mean_free_path_1e-16_ohm_m2": 9.53, "lowest_plasma_frequency_eV": 5.19, "highest_plasma_frequency_eV": 5.45, "resistivity_times_mean_free_path_along_best_axis_1e-16_ohm_m2": 8.53, "resistivity_times_mean_free_path_along_worst_axis_1e-16_ohm_m2": 12.4, "spin_polarisation_of_current_percent": 67}, "ground_state": {"method": "r²SCAN", "program": "dft", "energy_above_hull_meV_per_atom": 90, "magnetic_order": "ferromagnetic"}, "notes_on_the_results": {"notes": ["The plasma frequency is 5.45 eV in the ab plane and 5.19 along c, with a root mean square of 5.36.", "The resistivity times λ is 8.53 × 10⁻¹⁶ Ω m² in the ab plane and 12.4 along c, with a harmonic mean of 9.53.", "The mean plasma frequency is 4.90 eV for the majority spin and 2.19 eV for the minority spin, which add in squares. In these sums the two spins have 0.20 and 0.64 states per eV and atom, with root-mean-square velocities of 7.41 and 1.85 × 10⁵ m/s. With one relaxation time, the current's spin polarisation is 67%, in favour of the majority spin."]}, "run_times": {"this_property": ["r²SCAN single point with band energies, 21 runs (9 atoms, 1,176 k-points, spin-polarised): from 15 s (bands at 98 k-points) to 33 s (bands at 320 k-points) on 16 vCPUs (AMD EPYC), summing to 8.2 min.", "BoltzTraP2, band interpolation and Boltzmann transport, 4 runs (9 atoms): from 20 s (12 bands, 572 irreducible k-points) to 33 s (11 bands, 1,700 irreducible k-points) on 4 vCPUs (Intel Xeon), summing to 97 s.", "BoltzTraP2, band interpolation and Boltzmann transport (9 atoms, 12 bands, 4,712 irreducible k-points): 1.8 min on 32 vCPUs (AMD EPYC).", "Together these used 3.2 vCPU-hours."]}}